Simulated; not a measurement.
{"film": "amorphous In–Ga–Zn oxide (In:Ga:Zn = 5:1:6)", "defect": "an oxygen vacancy", "method": "Plane-wave PAW DFT in VASP 6.6.1, with the potentials In_d, Ga_d_GW, Zn, O and H, at 450 eV, in a periodic amorphous cell of about 72 metal atoms, made self-consistent at the one k-point (¼, ¼, ¼). Each run begins with a rough one in PBEsol, which in a charged cell gives a BRMIX warning, as it starts from neutral atoms. Every run is a single point at a structure that r²SCAN relaxed in our DFT code, in a cell that a learned potential had quenched. A defect's structure is a minimum from a search about one site. It needn't be the lowest there, nor its charge the stable one. The cell has one defect for about 100 O, and a uniform background cancels any charge. Its O are matched to the perfect film's by the least movement, which also names any vacant site, and a distance from the defect is from the nearest of that site and its H. r²SCAN and LAK are meta-GGAs, and HSE06 is a screened hybrid. A shift is a core electron's binding energy, as XPS sees it, less its element's mean in the perfect cell. An initial-state shift has no hole, and is that of the depth of r²SCAN's 1s level, for the metals too. A shift with the hole comes from the cost in total energy of taking an electron from one atom's O 1s, In 3d, Ga 2p or Zn 2p shell and out of the cell, while the valence electrons relax, without spin, and the atoms and the other core electrons are held. That cost less the 1s level's depth is set against its mean over eight O, or two atoms of that metal, drawn at random from the perfect cell, and the difference is added to the initial-state shift. A defect's cell is aligned with the perfect one on the levels of the half of the atoms that lie furthest from the defect. The atoms described are any hydroxyl's O, the nearest metal to any H on metal and, where electrons are trapped, the nearby metal or pair of metals whose spheres gain most s electrons in r²SCAN. Beside an H, those must also match the metals that hold the electrons in our DFT code. If that leaves no O or no metal, the most changed one is added, which is that within 4 Å whose 1s level the defect moves most, up or down. In, Ga and Zn count as bonded to O within 2.65, 2.35 and 2.5 Å, and to H within 2.45, 2.2 and 2.25, and H to O within 1.3.", "film's_making": "The film is modelled by 7 cubic, periodic and stoichiometric cells of 162 atoms, with no surface and no hydrogen of their own. A learned potential cooled each from a melt, at 10 K/ps from 1,900 to 700 K, at no pressure. 1 more of this film's cells was dropped for beginning to crystallise. r²SCAN relaxed the cells to zero pressure, though a cube keeps a shear stress of about 1 GPa, and aged them: it put a vacancy (neutral, and +2) or a proton at each O, or a hydride beside each metal atom, relaxed, undid that and relaxed again, and kept any form that was over 0.04 eV lower with no O–O or metal–metal bond. A wider search can still find lower ones. A sputtered or ALD film isn't made so, and its structure may differ.", "known_errors": "An initial-state shift can have the wrong sign beside a defect: in our first 450 or so defects, r²SCAN's hole added 0.4 to 1.0 eV at a hydroxyl, and took 0.3 to 1.0 eV from a metal with trapped electrons, 0.2 ± 0.1 from a hydride's metal and 0.1 ± 0.2 from an O beside a vacancy. Beside a charged defect that was alone, with no free carriers, the shifts would be roughly 0.2 eV higher for each positive charge and lower for each negative one, which can be 100% of them, and that isn't added. The few drawn atoms leave the zero of the shifts with a hole unsure by about 0.04 eV, or 8% of a shift of 0.5 eV. In five defects' cells, a cutoff of 600 eV or four k-points moved r²SCAN's shifts by at most 0.01 eV, or 2% of their mean size. Between gases, such shifts were within about 5% of those of PySCF with all electrons, though each metal had only two or three gases. No larger cell was tried, and no second code has repeated a film.", "lab_check": "Against hydroxyls' measured O 1s shifts in eight crystalline hydroxides and oxyhydroxides, r²SCAN's were 14% (0.16 eV) off on average, mostly too small, which passes our bar of 25%. LAK's and HSE06's were 12% off. In amorphous InGaZnO₄, ZnGa₂O₄ and ZnAl₂O₄, seven separations of O 1s from a metal's line, less the same in that metal's own oxide, were 92% (0.23 eV) off in r²SCAN, which misses that bar, though the sources themselves scatter by 0.1 to 0.3 eV. The shifts of metal–metal bonds in GaSe and InSe had the right sign and were 33% too small, but are too few for a test. No shift at a vacancy or a hydride was checked.", "series": "XPS shifts: oxygen vacancies in amorphous In–Ga–Zn oxide (In:Ga:Zn = 5:1:6)", "cell": {"name": "cell 3, site 131", "atoms_with_no_defect": "In30 Ga6 Zn36 O90", "side_Å": 12.78, "film's_density_g/cm³": 6.14}, "charge": "0", "metals_about_the_vacant_site_in_the_perfect_film": "In3Zn", "atoms_within_4_Å_of_the_defect_or_described_below,_by_their_numbers_in_this_cell,_xyz_in_Å": "the vacant site: 0.00 0.00 0.00; In 27: -1.35 -0.15 -0.74; Zn 44: 1.30 -0.68 -1.12; In 7: -0.02 2.29 0.52; O 139: 0.40 1.18 2.27; O 110: -2.08 1.65 0.39; In 2: -0.07 -0.95 2.77; O 87: 0.55 -2.59 -1.45; O 148: -2.28 -2.02 -0.05; O 96: 2.24 2.02 0.50; O 144: 1.09 0.24 -2.96; O 131: 0.44 -2.68 1.63; O 150: 0.36 2.91 -1.48; O 99: 3.10 -0.96 -0.52; Zn 59: -0.71 -3.22 0.12; O 88: -1.74 -1.04 -2.74; O 135: -2.18 -0.81 2.60; Ga 31: 2.30 1.66 2.50; Zn 62: 3.79 0.74 0.31; In 10: 0.17 -1.89 -3.46", "about_this_form": ["In r²SCAN this form's highest filled level lies 0.3 to 0.7 eV under the conduction edge. ", "The perfect film here is a lower form of the cell, to which the search for this defect led, though the drawn atoms are the first form's."], "atoms": [{"line": "O 1s of atom 139", "is": "the most changed O within 4 Å", "neighbours_(and_how_many_O_each_metal_has)": "Ga at 1.97 Å (5 O), Zn at 2.06 Å (5 O), In at 2.11 Å (5 O), In at 2.24 Å (6 O)", "from_the_defect_Å": 2.59, "in_the_perfect_film": "Ga at 1.94 Å (5 O), Zn at 1.99 Å (5 O), In at 2.07 Å (6 O), In at 2.20 Å (5 O)", "moved_from_there_Å": 0.27, "initial-state_shift_in_r²SCAN_eV": 0.45, "of_which_the_change_from_the_perfect_film_eV": 0.18, "shift_with_the_hole_eV": {"r²SCAN": 0.33, "LAK": 0.32, "HSE06": 0.36}}, {"line": "In 3d of atom 27", "is": "a metal with a share of the trapped electrons", "neighbours": "O at 2.20, 2.23 and 2.25 Å; nearest metal Zn at 2.72 Å", "from_the_defect_Å": 1.54, "in_the_perfect_film": "O at 2.13, 2.14, 2.18, 2.21, 2.24 and 2.63 Å; nearest metal In at 2.96 Å", "moved_from_there_Å": 0.64, "s_electrons_gained_in_r²SCAN": 0.21, "initial-state_shift_in_r²SCAN_eV": 0.64, "of_which_the_change_from_the_perfect_film_eV": 0.28, "shift_with_the_hole_eV": {"r²SCAN": -0.03, "LAK": 0.01, "HSE06": -0.06}}], "other_atoms_within_4_Å": {"columns": "the atom (and its neighbours), its distance from the defect in Å, its initial-state shift in r²SCAN, and the change in that from the perfect film, in eV", "rows": ["Zn 44 (3 O, was 4 O) 1.84 0.83 0.82", "In 7 (5 O, was 6 O) 2.34 0.40 0.38", "O 110 (In4) 2.68 0.15 -0.02", "In 2 (6 O, was 5 O) 2.93 0.18 0.16", "O 87 (In2Zn2) 3.02 -0.14 0.05", "O 148 (In2Zn2) 3.04 0.32 0.16", "O 96 (InGaZn2) 3.06 0.02 0.16", "O 144 (In2Zn2) 3.16 0.12 0.06", "O 131 (InZn2) 3.17 0.04 0.08", "O 150 (In2Zn2) 3.28 0.23 -0.05", "O 99 (GaZn2) 3.28 0.38 0.07", "Zn 59 (4 O) 3.30 -0.16 0.09", "O 88 (In4) 3.41 0.24 -0.05", "O 135 (In2Zn2) 3.49 0.41 0.08", "Ga 31 (5 O) 3.78 0.19 0.14", "Zn 62 (4 O) 3.87 0.11 0.07", "In 10 (6 O) 3.94 -0.19 0.06"]}, "initial-state_shifts_in_r²SCAN_of_the_cell's_89_O": {"mean_change_from_the_perfect_film_of_the_11_within_4_Å_eV": 0.07, "greatest_eV": {"here": 0.72, "at_the_same_sites_in_the_perfect_film": 0.78}, "number_over_+0.8_eV": {"here": 0, "at_the_same_sites_in_the_perfect_film": 0}}, "mean_seconds_for_one_hole_on_16_vCPUs,_with_the_last_two_starting_from_r²SCAN's_orbitals": {"the start in PBEsol": 214, "r²SCAN": 521, "LAK": 615, "HSE06": 2822}, "run_times": ["r²SCAN ground state, with core levels and field gradients, in VASP, 2 runs (161 to 162 atoms): 405 to 690 s each on 16 vCPUs (AMD EPYC, Intel Xeon).", "single points with a core hole in r²SCAN, then LAK, then HSE06, in VASP, 2 runs (161 atoms): 3,983 to 4,364 s each on 16 vCPUs (AMD EPYC, Intel Xeon).", "LAK ground state, with core levels and field gradients, in VASP (161 atoms): 823 s on 16 vCPUs (AMD EPYC).", "HSE06 ground state, with core levels and field gradients, in VASP (161 atoms): 2,978 s on 16 vCPUs (AMD EPYC)."]}